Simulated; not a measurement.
{"formula": "TlFe3Te3", "space_group": "P2_1/m", "property": "orbital make-up of the electronic states", "method": {"name": "r²SCAN, with Löwdin's projections of the states", "program": "our DFT code", "known_error": "In our tests on 61 crystals, our DFT code and VASP agreed within 0.05 eV on a centre and 1 point on a share nine times in ten, but another choice of orbitals often changes a share by 10 to 60% of itself, and typically moves a centre by 0.1 eV, or by 0.3 for an early metal's d and 0.7 for a metal's p."}, "notes": ["Our DFT code projects the states on free atoms' orbitals, made orthogonal by Löwdin's method, and our own script averages over energy, so counts and shares are approximate.", "A shell's centre is the mean energy of the middle 80% of its filled states, over all its element's atoms, and its marks are the means around their 10% and 90% points. Its count includes its share of the bonds, so a formally empty shell has one too.", "Energies are from the Fermi level, and states are counted down to −12 eV, or −17 for Tl 6s, Tl 6p, Te 5s and Te 5p. A shell may have gaps between its marks, so its centre is a mean and needn't be a level. Weight in a distant band can pull a mark far out, and the centre too.", "Densities of states are of both spins, and are converged to about 5%, except beside narrow peaks and in dips. Those at the Fermi level are averaged over about 0.1 eV, so beside a steep edge they take in its tail.", "The rest of the states lies in shells that aren't named, such as most elements' outer s, or in no orbital, as between the atoms. Most metals' empty p shells aren't projected on, so their neighbours' counts and shares take in part of that weight.", "These states are calculated without spin–orbit coupling, which would split Te 5p and Tl 6p.", "The remaining notes are on the crystal's structure and ground state.", "r²SCAN can give a metal moments that are too large, or that the real one lacks, and can choose the wrong order.", "r²SCAN puts the magnetic metals Cr, Fe and Co too low in energy beside many of their compounds, so this crystal's energy above the hull may be too high."], "caution": "The crystal's structure or ground state is in some doubt; see the notes after the results.", "values": {"filled_shells": {"Tl 6s": {"electrons_per_atom": 1.9, "centre_eV": -5.3, "lower_mark_eV": -6.7, "upper_mark_eV": -2.2}, "Tl 6p": {"electrons_per_atom": 1.1, "centre_eV": null, "lower_mark_eV": null, "upper_mark_eV": -0.7}, "Fe 3d": {"electrons_per_atom": 6.7, "centre_eV": -2.96, "lower_mark_eV": -4.8, "upper_mark_eV": -0.9}, "Te 5s": {"electrons_per_atom": 1.8, "centre_eV": -11.43, "lower_mark_eV": -12.3, "upper_mark_eV": -7.4}, "Te 5p": {"electrons_per_atom": 4.5, "centre_eV": -2.94, "lower_mark_eV": -5.6, "upper_mark_eV": -0.6}}, "states_at_the_fermi_level_per_eV_per_atom": 0.67, "mean_states_per_eV_per_atom_in_ranges_from_the_fermi_level": {"−1.5 to 0 eV": 0.78, "−0.3 to 0 eV": 0.65, "0 to 0.3 eV": 0.68, "0 to 1.5 eV": 0.58}, "shares_at_the_fermi_level_percent": {"Te 5p": 54, "Fe 3d": 37, "Tl 6p": 3, "Tl 6s": 1, "Te 5s": 1, "the rest": 4}, "states_at_the_fermi_level_per_eV_per_atom_of_its_element": {"Tl 6s": 0.056, "Tl 6p": 0.16, "Fe 3d": 0.58, "Te 5s": 0.01, "Te 5p": 0.85}}, "structure": {"cell": {"a": 9.522, "b": 4.287, "c": 9.547, "beta": 119.01}, "sites": [["Tl", "2e", 0.1663, 0.25, 0.3251], ["Fe", "2e", 0.3878, 0.25, 0.0166], ["Fe", "2e", 0.4639, 0.25, 0.8071], ["Fe", "2e", 0.6801, 0.25, 0.1701], ["Te", "2e", 0.1393, 0.25, 0.6809], ["Te", "2e", 0.5503, 0.25, 0.3683], ["Te", "2e", 0.7861, 0.25, 0.9568]], "relaxed_in": "r²SCAN", "starting_structure": "a measured one from the Crystallography Open Database"}, "ground_state": {"method": "r²SCAN", "program": "our DFT code", "energy_above_hull_meV_per_atom": 46, "magnetic_order": "ferromagnetic"}, "notes_on_the_results": {"notes": ["Part of Tl 6p lies far down, among the s bands, which pull its lower mark down to −11.9 eV, and can pull its centre too, which comes out at −4.38 eV, so neither is given as a value.", "Within 1.5 eV of the Fermi level the density of states, per eV and atom and averaged over about 0.1 eV, is highest (1.02) at −0.75 eV. Within 1.5 eV of the Fermi level it is lowest (0.17) at +0.80 eV.", "The remaining notes are on the crystal's structure and ground state.", "Its volume ends 7% larger than in the measured structure from which it began, which is beyond the usual error.", "The crystal's relaxation began in space group P6_3/m with 14 atoms in the primitive cell, and didn't keep that symmetry."]}, "run_times": {"this_property": ["Our DFT code, r²SCAN single point with density of states (28 atoms, 5×5×5 k-mesh, 576-point k-mesh for the density of states, spin-polarised): 18 min on 16 vCPUs (AMD EPYC)."]}}